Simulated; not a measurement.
{"formula": "Ba2FeInO6", "space_group": "P4/mmm", "property": "orbital make-up of the electronic states", "method": {"name": "r²SCAN+U (U = 2.5 eV on Fe), with Löwdin's projections of the states", "program": "our DFT code", "known_error": "In our tests on eleven compounds of Cr to Ni, VASP's U, which acts on other orbitals than our DFT code's, gave the d states 1 to 9 points more of the valence edge, in one made the lowest empty state another band's, and moved the d states' centre up by up to 0.4 eV and the anion's p down by up to 0.6 in the five where those were compared, while another choice of orbitals often changes a share by 10 to 60% of itself."}, "notes": ["Our DFT code projects the states on free atoms' orbitals, made orthogonal by Löwdin's method, and our own script averages over energy, so counts and shares are approximate.", "A shell's centre is the mean energy of the middle 80% of its filled states, over all its element's atoms, and its marks are the means around their 10% and 90% points. Its count includes its share of the bonds, so a formally empty shell has one too.", "What a shell has below the lowest energy that is counted, as in the 2s bands of N, O and F, is left out, so its count can be short.", "Energies are from the Fermi level, and states are counted down to −12 eV, or −17 for Ba 5p and In 5s. A shell may have gaps between its marks, so its centre is a mean and needn't be a level. Weight in a distant band can pull a mark far out, and the centre too.", "The U lowers the filled states of the shell that it acts on and raises the empty ones, so these figures depend on its size.", "Densities of states are of both spins, and are converged to about 5%, except beside narrow peaks and in dips. Those at the Fermi level are averaged over about 0.1 eV, so beside a steep edge they take in its tail.", "The rest of the states lies in shells that aren't named, such as most elements' outer s, or in no orbital, as between the atoms. Most metals' empty p shells aren't projected on, so their neighbours' counts and shares take in part of that weight.", "The empty d shell of Ba is projected on for the shares, and not for the counts.", "The d shell of Ba is wide enough to take in part of the neighbours' states, so its weight at the Fermi level can be too high.", "These states are calculated without spin–orbit coupling, which would split Ba 5p and In 5p.", "The remaining notes are on the crystal's structure and ground state.", "r²SCAN+U can choose the wrong magnetic order, or give one to a crystal that really has none."], "caution": "The crystal's structure or ground state is in some doubt; see the notes after the results.", "structure": {"cell": {"a": 4.101, "c": 8.17}, "sites": [["Ba", "2g", 0, 0, 0.2425], ["Fe", "1c", 0.5, 0.5, 0], ["In", "1d", 0.5, 0.5, 0.5], ["O", "2e", 0, 0.5, 0.5], ["O", "2f", 0, 0.5, 0], ["O", "2h", 0.5, 0.5, 0.2224]], "relaxed_in": "r²SCAN+U (U = 2.5 eV on Fe)", "starting_structure": "a calculated one from the Alexandria database"}, "values": {"filled_shells": {"Ba 5p": {"electrons_per_atom": 5.9, "centre_eV": -10.18, "lower_mark_eV": -10.5, "upper_mark_eV": -9.1}, "Fe 3d": {"electrons_per_atom": 5.7, "centre_eV": -5.51, "lower_mark_eV": -6.5, "upper_mark_eV": -2.0}, "In 5s": {"electrons_per_atom": 0.5, "centre_eV": -5.31, "lower_mark_eV": -7.4, "upper_mark_eV": -2.9}, "In 5p": {"electrons_per_atom": 0.7, "centre_eV": -3.41, "lower_mark_eV": -7.9, "upper_mark_eV": -1.2}, "O 2p": {"electrons_per_atom": 5.1, "centre_eV": -1.78, "lower_mark_eV": -4.6, "upper_mark_eV": -0.5}}, "states_at_the_fermi_level_per_eV_per_atom": 0.45, "mean_states_per_eV_per_atom_in_ranges_from_the_fermi_level": {"−1.5 to 0 eV": 1.11, "−0.3 to 0 eV": 0.55, "0 to 0.3 eV": 0.23, "0 to 1.5 eV": 0.11}, "shares_at_the_fermi_level_percent": {"O 2p": 94, "Fe 3d": 2, "Ba 5d": 1, "the rest": 3}, "states_at_the_fermi_level_per_eV_per_atom_of_its_element": {"Ba 5d": 0.032, "Fe 3d": 0.083, "In 5s": 0.003, "In 5p": 0.016, "O 2p": 0.71}}, "ground_state": {"method": "r²SCAN+U", "program": "our DFT code", "energy_above_hull_meV_per_atom": 72, "magnetic_order": "ferromagnetic", "kind_of_order_is_decided_in_this_method": false}, "notes_on_the_results": {"notes": ["Within 1.5 eV of the Fermi level the density of states, per eV and atom and averaged over about 0.1 eV, is highest (1.57) at −1.35 eV. It stays above half of that from −1.83 to −0.28 eV, which reaches beyond those 1.5 eV. Within 1.5 eV of the Fermi level it is lowest (0.055) at +0.75 eV.", "The remaining notes are on the crystal's structure and ground state.", "The magnetic order is undecided, since the lowest states are too close to rank with confidence.", "The electrons with a U may settle in several states, and this is the lowest that a search found in this cell.", "The crystal comes out as a metal with its U, which suits insulators: a U favours moments, and an order of charges or orbitals that would open a gap can be missed."]}, "run_times": {"this_property": ["Our DFT code, r²SCAN+U single point with density of states, 4 runs (10 atoms, 2,048-point k-mesh for the density of states, spin-polarised): from 22 s (405 k-points) to 48 s (1,183 k-points) on 16 vCPUs (AMD EPYC), summing to 2.3 min.", "Of these, the runs added for the analysis of the shells (methods run: r²SCAN+U) used 19 vCPU-minutes.", "Of these, the runs added for the analysis of the Fermi level (methods run: r²SCAN+U) used 19 vCPU-minutes.", "A calculation may also rest on runs that weren't added for it."]}}